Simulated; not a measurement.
{"formula": "ScTaNb4", "space_group": "P-1", "property": "optical response and colour of a metal", "method": {"name": "r²SCAN", "program": "dft", "known_error": "In our tests on 21 metals, its reflectance near 633 nm missed the measured one by 4 percentage points in the median, but by 19 to 28 in copper, TiN and AuAl₂, and in an earlier test by 38 in VN."}, "notes": ["The spectrum is that of independent particles, without local fields or spin–orbit coupling. The free electrons' damping isn't calculated, but taken as 0.1 eV. The transitions between bands are smeared by 0.1 eV, and their lifetimes, which would smooth peaks and dips, are left out.", "A reflectance is a flat surface's at normal incidence, and the colour is that of its mirror reflection in daylight. They and ε are means over polarisations. The film is free-standing and has that mean ε, and the sunlight is AM1.5G. The sphere is far smaller than the wavelength, and a value for a range is a mean over photon energy.", "The lowest plasmon is taken as the first energy at which ε₁ rises through zero with an ε₂ under 2, or under 5 if that zero is sharp. The strongest peak of energy loss can lie far higher. Over 8 eV ε₁ often grazes zero, so the plasmon can be many eV wide, and another zero could have counted. Its energy hasn't been tested against measurement."], "structure": {"cell": {"a": 3.32, "b": 5.569, "c": 6.823, "alpha": 111.61, "beta": 88.81, "gamma": 105.11}, "sites": [["Sc", "1a", 0, 0, 0], ["Ta", "1b", 0, 0, 0.5], ["Nb", "2i", 0.3343, 0.6488, 0.17], ["Nb", "2i", 0.3332, 0.6527, 0.6456]], "relaxed_in": "r²SCAN", "starting_structure": "a calculated one from the Alexandria database"}, "values": {"unscreened_plasma_energy_of_free_electrons_eV": 4.89, "least_unscreened_plasma_energy_over_polarisations_eV": 3.93, "polarisation_of_plasmon_and_onset": "in the direction in which the crystal conducts best", "lowest_plasmon_eV": 19.71, "interband_onset_eV": null, "reflectance_percent": {"450 nm": 52, "550 nm": 56, "633 nm": 66, "650 nm": 68}, "permittivity_at_633_nm": {"ε1": -11, "ε2": 19}, "interband_ε2": {"0.5 eV": 119, "0.75 eV": 74, "1 eV": 54, "1.25 eV": 40, "1.5 eV": 33, "2 eV": 18, "3 eV": 16, "5 eV": 15}, "plasmonic_quality_−ε1/ε2_at_633_nm": 0.56, "colour_CIELAB": {"L*": 81, "a*": 4, "b*": 6, "C*": 7}, "sunlight_absorbed_by_an_opaque_piece_percent": 33, "daylight_through_a_10_nm_film_percent": 24, "width_of_hyperbolic_range_eV": 0.0, "absorption_of_a_small_sphere_in_water_um2_per_um3": {"400 to 700 nm": 15, "700 to 1350 nm": 3.3}, "mean_interband_ε2_from_800_to_2500_nm": 59}, "ground_state": {"method": "r²SCAN", "program": "dft", "energy_above_hull_meV_per_atom": 102, "magnetic_order": "none"}, "notes_on_the_results": {"notes": ["The free electrons' plasma energy is 4.89 eV (5.9 at 10° from a, 4.7 at 10° from c and 3.9 nearly perpendicular to the ac plane). The plasmon is given for light polarised in the direction in which the crystal conducts best. With the transitions between bands, the lowest plasmon lies at 19.71 eV, where that polarisation's ε₁ rises through zero and ε₂, with the free electrons' part, is 0.48.", "For light polarised in the direction in which the crystal conducts best, the ε₂ of the transitions between bands is already over 1 at 0.3 eV, the lowest energy that is looked at, so no onset is given. A clear window, in which it stays under 1 just above the plasmon, is looked for only where the plasmon lies under 5 eV.", "At 633 nm, depending on the polarisation, the reflectance runs from 64 to 70%, a contrast of 6 points.", "The absorption of a small sphere of it in water has no strong, clear peak between 0.5 and 5 eV, but rises to 36 μm² per μm³ by 5 eV. The sphere's plasmon needs ε₁ near −3.5 and a small ε₂.", "From 2.70 eV to 4.25 eV, ε₁ is negative for one polarisation and positive for another. But to count as hyperbolic it has to be larger in size than ε₂ in both, and no such range is 0.05 eV wide. Within that stretch it comes nearest at 3.72 eV, where ε is −2.6 + 17i at 49° from a and 0.89 + 14i at 34° from c."]}, "run_times": {"this_property": ["r²SCAN single point with independent-particle optics (6 atoms, 588 k-points, 147-point k-mesh for the optics, 104 bands, k·p interpolation between the k-points): 35 s on 16 vCPUs (AMD EPYC)."]}}